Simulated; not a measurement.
{"formula": "BaSb2B2O7", "space_group": "R32", "property": "doping limits", "method": {"name": "r²SCAN supercells of the charged native defects, at one k-point, corrected for their size, and set against HSE06's band edges", "program": "VASP 6.6.1, with our DFT code for the band edges and the permittivity, and pydefect 0.10.1 for the correction", "known_error": "Where two crystals' limits differed by 0.75 eV or more, the one with the lower value had reached the higher measured carrier density in 26 of 26 p-type pairs, mostly against three oxides, and 36 of 47 n-type ones, and in wide gaps the limits can be too hopeful by 0.7 eV or more."}, "notes": ["The limits are from vacancies of Ba, Sb, B and O; the vacancy of a whole B₂O₇ ion; interstitial Ba, Sb, B and O; the antisites O on Ba, O on B, O on Sb, Ba on O, B on O, Sb on O, Sb on Ba, Sb on B and Ba on Sb. Net charges are in brackets, with any spin. With its electrons paired, each is taken at its usual charges, or, if it has none, at growing charges of both signs, up to one that is too great for it, and beyond 4 only as far as its ions' full charges lead. Unpaired electrons are tried where one of those states has a level for them. A listed state needn't be the defect's stable one anywhere in the gap, and at a high charge may include carriers that the host traps beside it. No molecular ion was calculated as an interstitial. The supercell has 72 atoms, and its images lie 10.2 Å apart. There, at one mean-value k-point, away from Γ, VASP relaxed 131 defect structures with PBEsol, and then, with r²SCAN, each defect's best at each charge that it held. A relaxation stops, often at its first step in the second functional, once it is predicted to gain under 4 meV more in the first or 8 meV in the second, and that gain is counted. One that runs out of steps may have up to 50 meV left. The size correction (after Kumagai and Oba) uses a static permittivity of 12.1 to 14.1 by axis.", "A limit is the Fermi level at which the first of these native defects costs nothing, and says nothing of whether a dopant dissolves or is shallow.", "The remaining notes are on the crystal's structure and ground state.", "The gap in r²SCAN is typically 20 to 30% too narrow, by our tests."], "caution": "Some of these results are doubtful; see the notes after them.", "structure": {"cell": {"a": 5.102, "c": 22.035}, "sites": [["Ba", "3a", 0, 0, 0], ["Sb", "6c", 0, 0, 0.209], ["B", "6c", 0, 0, 0.4337], ["O", "3b", 0, 0, 0.5], ["O", "18f", 0.0282, 0.5672, 0.0749]], "relaxed_in": "r²SCAN", "starting_structure": "a calculated one, made by putting other elements into a structure from the Materials Project or the Crystallography Open Database and relaxing it with the learned potential PET-OMat"}, "values": {"host_band_gap_eV": 3.59, "p_type_limit_above_valence_band_eV": 1.67, "n_type_limit_below_conduction_band_eV": 0.03, "growth_for_these_limits": "the best for each doping"}, "ground_state": {"method": "r²SCAN", "program": "our DFT code", "energy_above_hull_meV_per_atom": 8, "magnetic_order": "none"}, "notes_on_the_results": {"notes": ["Aligned by the mean electrostatic potential, HSE06's valence-band top lies 0.48 eV below r²SCAN's, and its conduction-band bottom 0.18 eV above r²SCAN's, whose gap is 2.93 eV with the supercell's settings. These values leave out spin–orbit coupling, which hardly changes the ground state's gap. The chemical potentials are bounded by the crystal's competing phases, calculated in our DFT code with r²SCAN at 0 K, and by O₂ at 1000 K and 1 bar, with free energies from CODATA and the NIST-JANAF tables. Any lower form of its own formula is ignored. These energies put the crystal 8 meV per atom above its competing phases of other formulas, which is within the functional's error, so it is taken as level with them, which narrows the chemical potentials' range or fixes them.", "p-type limit: 1.67 eV, counted from the valence-band top into the gap. With the Fermi level there, the O vacancy (2+) costs nothing. This is with chemical potentials, counted from the elements at 0 K, of −4.68 eV for Ba, −0.03 eV for Sb, −3.19 eV for B and −2.32 eV for O, in equilibrium with solid Sb₂O₃ from the Materials Project, solid BaB₄O₇ from the Materials Project, solid BaSbO(BO₃) (structure by analogy) and solid BaSb₂O₆ from the Materials Project. The limit depends on how stable solid BaSbO(BO₃) really is, for which only a predicted structure was used.", "In that growth, with the Fermi level at the valence-band top, the formation energies, in the order in which the donors would pin it, are −3.34 eV for the O vacancy (2+), −2.28 eV for interstitial B (3+), −1.96 eV for Sb on O (4+, spin 1/2), −1.36 eV for interstitial Sb (3+), −1.84 eV for interstitial Sb (5+), −0.66 eV for interstitial B (2+, spin 1/2), −1.30 eV for Ba on O (4+), −0.98 eV for interstitial Sb (4+, spin 1/2), −0.46 eV for Sb on B (2+), −0.68 eV for Sb on O (3+), −1.08 eV for Sb on O (5+), −0.73 eV for B on O (5+), −0.34 eV for Ba on O (3+, spin 1/2), −0.15 eV for interstitial Ba (2+), −0.14 eV for B on O (4+, spin 1/2), 0.30 eV for interstitial Sb (2+, spin 1/2), 0.33 eV for Sb on Ba (+), 1.77 eV for B on O (3+), 1.21 eV for Ba on O (2+), 1.22 eV for Sb on O (2+, spin 1/2), 0.92 eV for Sb on B (+, spin 1/2), 3.17 eV for B on O (2+, spin 1/2), 2.30 eV for Sb on O (+), 4.36 eV for B on O (+), 9.04 eV for O on B (2+, spin 1/2), 8.14 eV for O on Sb (+) and 9.37 eV for O on B (+). Where a defect costs more at a greater charge, by these energies it never takes that charge with the Fermi level in the gap. For the B₂O₇ vacancy (8+), O on Ba (2+), a lower form of O on B (+), O on B (3+), O on Sb (3+) and a lower form of Sb on O (5+) there is only a rough estimate from PBEsol, by which each would pin the Fermi level later. Around the O vacancy (2+), its 2 nearest B (at first 1.46 Å away) move about 0.55 Å outwards.", "n-type limit: 0.03 eV, counted from the conduction-band bottom into the gap. With the Fermi level there, interstitial O (2−) costs nothing. The mean of this limit and that from DD-RSH-CAM's edge is too near zero to tell whether n-type doping is hindered. This is with chemical potentials, counted from the elements at 0 K, of −4.66 eV for Ba, 0.00 eV for Sb, −3.16 eV for B and −2.34 eV for O, in equilibrium with elemental Sb, solid Sb₂O₃ from the Materials Project, solid BaB₄O₇ from the Materials Project and solid BaSbO(BO₃) (structure by analogy).", "In that growth, with the Fermi level at the conduction-band bottom, the formation energies, in the order in which the acceptors would pin it, are −0.06 eV for interstitial O (2−), 0.48 eV for the Ba vacancy (2−), 0.81 eV for the B vacancy (3−), 1.23 eV for the Sb vacancy (3−), 0.84 eV for interstitial O (−, spin 1/2), 2.61 eV for the B vacancy (2−, spin 1/2), 4.03 eV for O on Sb (3−), 2.89 eV for the Sb vacancy (2−, spin 1/2), 4.45 eV for O on B (3−), 5.18 eV for Sb on O (3−), 2.18 eV for Ba on Sb (−), 7.17 eV for B on O (3−), 4.82 eV for O on Ba (2−), 4.97 eV for Sb on O (2−, spin 1/2), 5.29 eV for O on Sb (2−, spin 1/2), 5.97 eV for O on B (2−, spin 1/2), 6.97 eV for Ba on O (2−), 7.29 eV for B on O (2−, spin 1/2), 3.78 eV for the Ba vacancy (−, spin 1/2), 4.69 eV for Sb on O (−), 6.59 eV for B on O (−), 6.64 eV for O on Sb (−), 6.64 eV for O on Ba (−, spin 1/2) and 7.35 eV for O on B (−). Where a defect costs more at a greater charge, by these energies it never takes that charge with the Fermi level in the gap. For O on Ba (4−), a lower form of O on B (3−), O on Sb (5−), Ba on O (−) and a lower form of Sb on O (3−) there is only a rough estimate from PBEsol, by which each would pin the Fermi level later. Interstitial O (2−) has 2 Sb at 1.99 to 2.07 Å, 1 B at 2.69 Å and 1 Ba at 2.78 Å.", "HSE06 often falls short in a gap this wide. DD-RSH-CAM, a hybrid whose exact exchange follows the crystal's screening in r²SCAN, puts the band edges 4.5 eV apart, by our DFT code and without spin–orbit coupling. In oxides that is often 0.5 eV or more too wide. With its edges in place of HSE06's, the same defects would give a p-type limit of 2.29 eV and an n-type limit of 0.35 eV. In our tests on four oxides and nitrides, published n-type limits lay within about 0.2 eV of DD-RSH-CAM's, and three p-type ones between the two hybrids'.", "Interstitial Ba (3+), O on Ba (4+), Sb on Ba (3+) and Sb on Ba (2+) are left out, since each doesn't hold that charge here, and takes electrons from the valence band or from distant atoms. O on B (5−), O on B (4−), Ba on O (4−) and Ba on O (3−) are left out, since each doesn't hold that charge here, and gives electrons to the conduction band or to distant atoms. Whether a defect holds a charge was tested only in PBEsol or r²SCAN, so a state that is left out might be held with the Fermi level between r²SCAN's band edge and HSE06's. The n-type limit lies beyond r²SCAN's own band edge, so such a state could pin the Fermi level sooner. A hole or an electron in a wide orbital that is made of a band's own states is taken to move with that band's edge from r²SCAN to HSE06. The formation energies above include that change, which is 0.48 eV for the Ba vacancy (−, spin 1/2), 0.36 eV for Sb on O (3−) and 0.18 eV for Sb on O (2−, spin 1/2)."]}, "run_times": {"this_property": ["Our DFT code, r²SCAN single point (12 atoms, 64 k-points): 6 s on 4 vCPUs (AMD EPYC).", "Our DFT code, HSE06 single point with band energies (12 atoms, 64 k-points, bands at 4 k-points): 79 s on 16 vCPUs (Intel Xeon).", "Our DFT code, r²SCAN single point with band energies (12 atoms, 108 k-points, bands at 4 k-points): 10 s on 4 vCPUs (Intel Xeon).", "Our DFT code, r²SCAN DFPT Γ-point phonons, permittivity and Born charges with their ground state (12 atoms, 64 k-points, further k-points of its own for the field's response): 96 s on 4 vCPUs (Intel Xeon Platinum 8175M).", "Our DFT code, r²SCAN DFPT Γ-point phonons with their ground state (12 atoms, 196 k-points): 26 s on 16 vCPUs (Intel Xeon).", "pydefect, finite-size charge corrections, 185 runs: 1 to 4 s each on 4 vCPUs, summing to 6.9 min.", "Our DFT code, r²SCAN DFPT permittivity and Born charges with their ground state (12 atoms, 64 k-points, further k-points of its own for the field's response): 10 s on 16 vCPUs (AMD EPYC).", "Our DFT code, RPA@r²SCAN dielectric matrix at one q-point with its ground state (12 atoms, 4 k-points, 691 empty bands, 150 eV screening cutoff): 8 s on 16 vCPUs (Intel Xeon).", "Our DFT code, DD-RSH-CAM single point (12 atoms, 64 k-points): 21 s on 16 vCPUs (Intel Xeon).", "Our DFT code, DD-RSH-CAM's screened stand-in single point with band energies (12 atoms, 64 k-points, bands at 4 k-points): 66 s on 16 vCPUs (Intel Xeon).", "Its runs, timed or not, include those on the perfect crystal, and any on an element, but not those behind its hull of competing phases."]}}